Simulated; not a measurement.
{"material": "amorphous Al₀.₆Hf₀.₄O₁.₂₄N₀.₃₁ on SiGe₃", "family": "amorphous insulators on silicon, germanium and other cubic channels", "design": {"channel": "SiGe3", "host": "Al", "guest": "Hf", "share": 0.4, "nitrogen": 0.2}, "what": "one periodic stack of amorphous Al₀.₆Hf₀.₄O₁.₂₄N₀.₃₁ and SiGe₃(001), with two interfaces", "formula": "Al33Hf22Ge64N21O78Si24", "method": "A stack is periodic, with two abrupt interfaces on SiGe₃(001), and has no native oxide, interlayer, hydrogen or fixed charge. The insulator has just enough extra anions to take the electrons of the faces' cut bonds. The channel is an unstrained, ordered cell of eight atoms, and not a random alloy. The insulator was melted and quenched between the faces by the learned potential PET-MAD, with every mass set to 25 u, under restraints that keep the channel whole, its back bonds free of anions, the anions apart and the film unpolarised. Then r²SCAN relaxed it for up to about eight steps at one k-point, with the channel's inner planes held, and lined up the two sides by the potentials at their atoms. The insulator's edges are medians over 6 cells of the glass alone, which PET-MAD quenched and r²SCAN relaxed. They are from PBE0 with 1/ε∞ of exact exchange, in one snapshot of PET-MAD's zero-point and 300 K vibrations. The channel's edges are HSE06's at r²SCAN's lattice, with the valence edge raised as spin–orbit coupling raises r²SCAN's. The code is our DFT code, but for the channel's lattice and spin–orbit shift and the glass's ε∞, which are VASP's.", "check_against_measurements": {"summary": "This method failed its check, against internal photoemission from one group on 12 channels and photoemission from seven groups on silicon. Between channels, a change in the insulator's conduction edge over the channel's valence edge was 0.68 eV off (root mean square), where 0.5 was allowed and predicting no change gives 0.70. A change of insulator was 0.69 eV off for electrons, against 0.64, and 0.87 for holes, against 0.92. Without silica, both were about twice as far off as predicting no change. Against internal photoemission, the conduction edges of insulators other than silica lay 0.5 eV too low on silicon, on average, and 0.5 eV too high on germanium. Barriers for holes were 0.7 eV too high on average, and Al₂O₃'s and HfO₂'s on silicon 0.9 to 2.3 eV too high. Nine of the alloy channels weren't compared, SiGe among them. The channel's gap, which the barrier for electrons subtracts, is unchecked, as are the density, the permittivity and the bonds.", "properties": {}}, "caveats": ["The potential feels no long-range field, and it sets where the ions near the interface end up, and so the interface's dipole. Melting eight pairs again in r²SCAN moved their mean barriers by up to 0.7 eV, and the standard errors leave that out.", "A stack has a gap if r²SCAN gives it over 0.3 eV at its one k-point. The others are averaged in, and the mean is unsound if they are the majority.", "By our own rule, a cell is partly crystallised if its cations' strongest Bragg peak is over half a perfect crystal's. Glassy ones have 0.15 to 0.4 of it, and some lie between.", "The hybrid's gaps of these glasses can miss those of real films by about 2 eV either way. Silica's is 9.9 eV against a measured 8.9 (Afanas'ev and Stesmans, 2000)."], "this_stack": {"electron_barrier_ev": 2.377, "hole_barrier_ev": 2.315, "r2scan_gap_at_one_k_point_ev": 0.328}, "mean_of_all_stacks": {"electron_barrier_ev": 2.036, "hole_barrier_ev": 2.65, "percent_with_a_gap": 90.0}, "partly_crystallised": false, "strongest_bragg_peak_of_the_cations": 0.173, "mean_atom_of_the_channel_faces": {"bonds_to_insulator_anions": 1.875, "bonds_to_insulator_cations": 0.125, "bonds_along_the_face": 0.0, "share_with_under_four_bonds": 0.125}, "largest_force_left_ev_angstrom": 0.16, "quench_ps": 13.8, "structure_from_learned_potential": {"lattice_angstrom": [[11.229, 0.0, 0.0], [0.0, 11.229, 0.0], [0.0, 0.0, 31.896]], "sites_fractional": [["Ge", 0.9752, 0.976, 0.4445], ["Ge", 0.2592, 0.273, 0.4399], ["Ge", 0.9915, 0.4738, 0.4371], ["Ge", 0.2518, 0.7712, 0.4325], ["Ge", 0.534, 0.043, 0.439], ["Ge", 0.7321, 0.2625, 0.4277], ["Ge", 0.4978, 0.493, 0.4466], ["Ge", 0.778, 0.7472, 0.4483], ["Ge", 0.3717, 0.1273, 0.3965], ["Ge", 0.3773, 0.6209, 0.3974], ["Ge", 0.8754, 0.1241, 0.3972], ["Ge", 0.8776, 0.623, 0.395], ["Si", 0.1333, 0.3769, 0.3919], ["Si", 0.1159, 0.8859, 0.393], ["Si", 0.6099, 0.3937, 0.3896], ["Si", 0.6358, 0.8724, 0.4021], ["Si", 0.2476, 0.0027, 0.3527], ["Si", 0.2516, 0.5051, 0.3514], ["Si", 0.7497, 0.9962, 0.3545], ["Si", 0.7494, 0.5046, 0.3513], ["Ge", 0.0023, 0.249, 0.3527], ["Ge", 0.0001, 0.7513, 0.3517], ["Ge", 0.4965, 0.251, 0.3512], ["Ge", 0.5044, 0.7546, 0.3555], ["Ge", 0.1264, 0.1236, 0.308], ["Ge", 0.3736, 0.3764, 0.308], ["Ge", 0.1264, 0.6236, 0.308], ["Ge", 0.3736, 0.8764, 0.308], ["Ge", 0.6264, 0.1236, 0.308], ["Ge", 0.8736, 0.3764, 0.308], ["Ge", 0.6264, 0.6236, 0.308], ["Ge", 0.8736, 0.8764, 0.308], ["Ge", 0.0014, 0.9986, 0.2631], ["Ge", 0.2486, 0.2514, 0.2631], ["Ge", 0.0014, 0.4986, 0.2631], ["Ge", 0.2486, 0.7514, 0.2631], ["Ge", 0.5014, 0.9986, 0.2631], ["Ge", 0.7486, 0.2514, 0.2631], ["Ge", 0.5014, 0.4986, 0.2631], ["Ge", 0.7486, 0.7514, 0.2631], ["Ge", 0.3736, 0.1236, 0.2191], ["Ge", 0.3736, 0.6236, 0.2191], ["Ge", 0.8736, 0.1236, 0.2191], ["Ge", 0.8736, 0.6236, 0.2191], ["Si", 0.1264, 0.3764, 0.219], ["Si", 0.1264, 0.8764, 0.219], ["Si", 0.6264, 0.3764, 0.219], ["Si", 0.6264, 0.8764, 0.219], ["Si", 0.2486, 0.9986, 0.176], ["Si", 0.2486, 0.4986, 0.176], ["Si", 0.7486, 0.9986, 0.176], ["Si", 0.7486, 0.4986, 0.176], ["Ge", 0.0014, 0.2514, 0.176], ["Ge", 0.0014, 0.7514, 0.176], ["Ge", 0.5014, 0.2514, 0.176], ["Ge", 0.5014, 0.7514, 0.176], ["Ge", 0.1264, 0.1236, 0.132], ["Ge", 0.3736, 0.3764, 0.132], ["Ge", 0.1264, 0.6236, 0.132], ["Ge", 0.3736, 0.8764, 0.132], ["Ge", 0.6264, 0.1236, 0.132], ["Ge", 0.8736, 0.3764, 0.132], ["Ge", 0.6264, 0.6236, 0.132], ["Ge", 0.8736, 0.8764, 0.132], ["Ge", 0.0053, 0.9976, 0.085], ["Ge", 0.2555, 0.248, 0.0884], ["Ge", 0.0068, 0.4934, 0.0848], ["Ge", 0.2506, 0.7495, 0.0837], ["Ge", 0.5035, 0.9956, 0.0857], ["Ge", 0.7526, 0.2497, 0.0849], ["Ge", 0.4974, 0.501, 0.0875], ["Ge", 0.7485, 0.75, 0.0869], ["Ge", 0.387, 0.1328, 0.0442], ["Ge", 0.3775, 0.6196, 0.0388], ["Ge", 0.879, 0.1202, 0.0385], ["Ge", 0.8685, 0.6156, 0.0445], ["Si", 0.1472, 0.373, 0.0421], ["Si", 0.1353, 0.8811, 0.039], ["Si", 0.6174, 0.3737, 0.046], ["Si", 0.6257, 0.8705, 0.0411], ["Si", 0.2599, 0.0256, 0.9981], ["Si", 0.2941, 0.4644, 0.9939], ["Si", 0.7675, 0.9708, 0.9984], ["Si", 0.7204, 0.5081, 0.0029], ["Ge", 0.0475, 0.2232, 0.9986], ["Ge", 0.9776, 0.7622, 0.0034], ["Ge", 0.5111, 0.2516, 0.9935], ["Ge", 0.5257, 0.7228, 0.9926], ["N", 0.9809, 0.0915, 0.6543], ["Hf", 0.7236, 0.3449, 0.6681], ["O", 0.3005, 0.818, 0.5426], ["O", 0.8286, 0.3848, 0.4508], ["Al", 0.0533, 0.194, 0.6925], ["Al", 0.9044, 0.1161, 0.8756], ["Hf", 0.1039, 0.9483, 0.8883], ["O", 0.8039, 0.9152, 0.7107], ["Al", 0.5081, 0.3747, 0.8505], ["Hf", 0.1418, 0.1872, 0.5384], ["O", 0.648, 0.8342, 0.5476], ["N", 0.8648, 0.8632, 0.9818], ["O", 0.7357, 0.8261, 0.9], ["O", 0.5325, 0.0844, 0.7795], ["O", 0.8192, 0.3141, 0.6118], ["O", 0.2504, 0.5334, 0.5205], ["N", 0.2297, 0.1699, 0.7912], ["O", 0.601, 0.5373, 0.7252], ["O", 0.8125, 0.2194, 0.9019], ["Hf", 0.7631, 0.5269, 0.8152], ["O", 0.7221, 0.0225, 0.9524], ["O", 0.4787, 0.0258, 0.4958], ["Al", 0.1885, 0.3269, 0.6105], ["Al", 0.2121, 0.719, 0.841], ["N", 0.0708, 0.3761, 0.5709], ["Hf", 0.6764, 0.8723, 0.8404], ["Al", 0.7421, 0.714, 0.5415], ["O", 0.9556, 0.0247, 0.9167], ["O", 0.5741, 0.4438, 0.8034], ["Al", 0.1554, 0.9449, 0.7247], ["O", 0.3979, 0.5708, 0.6763], ["O", 0.8095, 0.9703, 0.5925], ["Hf", 0.8387, 0.3928, 0.9154], ["O", 0.0162, 0.2025, 0.7491], ["O", 0.0251, 0.3044, 0.9511], ["O", 0.2184, 0.357, 0.8852], ["O", 0.0697, 0.8954, 0.5879], ["O", 0.8007, 0.4054, 0.5386], ["N", 0.7448, 0.6373, 0.4901], ["Hf", 0.6479, 0.1163, 0.9008], ["N", 0.5896, 0.4169, 0.6359], ["Al", 0.2901, 0.5054, 0.8817], ["O", 0.7377, 0.7466, 0.665], ["Hf", 0.468, 0.9345, 0.7536], ["O", 0.8204, 0.5132, 0.6692], ["O", 0.3898, 0.3619, 0.9829], ["O", 0.1011, 0.6543, 0.5587], ["N", 0.473, 0.521, 0.571], ["O", 0.1685, 0.7226, 0.4752], ["O", 0.8111, 0.5878, 0.916], ["O", 0.8146, 0.8785, 0.797], ["Al", 0.8275, 0.4927, 0.4942], ["O", 0.4564, 0.5092, 0.8774], ["O", 0.5353, 0.794, 0.7137], ["Al", 0.4895, 0.6413, 0.7156], ["O", 0.2191, 0.4291, 0.7607], ["O", 0.7515, 0.4227, 0.8619], ["O", 0.2887, 0.2984, 0.555], ["Al", 0.2234, 0.9233, 0.5756], ["O", 0.2513, 0.0323, 0.5366], ["O", 0.7656, 0.0392, 0.859], ["N", 0.1551, 0.6231, 0.8823], ["O", 0.9353, 0.6982, 0.6296], ["O", 0.6455, 0.289, 0.7271], ["O", 0.4078, 0.3515, 0.7345], ["Hf", 0.389, 0.4156, 0.5289], ["Al", 0.6535, 0.9355, 0.5874], ["O", 0.5339, 0.8338, 0.8007], ["O", 0.2995, 0.9184, 0.7443], ["Al", 0.0797, 0.1069, 0.7892], ["O", 0.3442, 0.8827, 0.4551], ["N", 0.0258, 0.9613, 0.7636], ["O", 0.9935, 0.4559, 0.8963], ["Al", 0.5524, 0.4067, 0.7486], ["Al", 0.2823, 0.1038, 0.648], ["N", 0.6413, 0.6734, 0.8458], ["N", 0.8566, 0.4262, 0.7698], ["N", 0.9037, 0.646, 0.8276], ["Hf", 0.3932, 0.8936, 0.9098], ["Hf", 0.2549, 0.4404, 0.6946], ["Al", 0.8616, 0.9838, 0.7571], ["Al", 0.9151, 0.3293, 0.5677], ["Hf", 0.6502, 0.672, 0.9125], ["O", 0.3563, 0.9807, 0.9638], ["N", 0.9928, 0.5082, 0.4911], ["O", 0.9693, 0.8173, 0.8981], ["O", 0.4262, 0.1406, 0.6547], ["O", 0.3949, 0.6354, 0.7614], ["Al", 0.0909, 0.9707, 0.6437], ["N", 0.8582, 0.8804, 0.4674], ["N", 0.081, 0.8572, 0.6832], ["Al", 0.635, 0.1355, 0.7431], ["Al", 0.8723, 0.2706, 0.7512], ["O", 0.6987, 0.164, 0.6543], ["O", 0.1915, 0.1697, 0.6079], ["O", 0.5886, 0.0184, 0.7074], ["Al", 0.2514, 0.5734, 0.7767], ["Hf", 0.6359, 0.4445, 0.5759], ["O", 0.8853, 0.7832, 0.5482], ["O", 0.2161, 0.8305, 0.9235], ["Al", 0.6562, 0.8685, 0.687], ["O", 0.5796, 0.0766, 0.5825], ["O", 0.1132, 0.8468, 0.8371], ["Hf", 0.8789, 0.9636, 0.5292], ["N", 0.6201, 0.1743, 0.4562], ["Al", 0.4421, 0.4926, 0.6284], ["O", 0.5446, 0.9744, 0.8802], ["Al", 0.3133, 0.3023, 0.7769], ["Hf", 0.5959, 0.1465, 0.5236], ["Hf", 0.9657, 0.6401, 0.8871], ["O", 0.9308, 0.6818, 0.7367], ["O", 0.3604, 0.7745, 0.8544], ["O", 0.3019, 0.4191, 0.631], ["N", 0.1636, 0.2334, 0.4804], ["O", 0.3038, 0.5653, 0.8278], ["Hf", 0.9871, 0.7732, 0.7935], ["O", 0.3809, 0.3709, 0.4617], ["Hf", 0.2352, 0.1918, 0.8533], ["Al", 0.5629, 0.0791, 0.6474], ["N", 0.2337, 0.5176, 0.9481], ["Al", 0.1788, 0.6769, 0.9358], ["O", 0.3781, 0.3108, 0.8276], ["O", 0.7547, 0.0828, 0.5203], ["O", 0.7841, 0.4084, 0.9735], ["O", 0.04, 0.678, 0.9609], ["Al", 0.2226, 0.6894, 0.5244], ["N", 0.4953, 0.7652, 0.9375], ["O", 0.9003, 0.3134, 0.697], ["O", 0.9498, 0.1693, 0.5619], ["O", 0.791, 0.1288, 0.7584], ["Al", 0.0966, 0.5007, 0.5354], ["O", 0.1499, 0.6864, 0.7868], ["O", 0.732, 0.6064, 0.5841], ["N", 0.6348, 0.6066, 0.9763], ["O", 0.1555, 0.1132, 0.9784], ["Al", 0.0002, 0.7515, 0.5832], ["O", 0.6003, 0.9238, 0.6385], ["O", 0.1074, 0.5323, 0.7], ["Al", 0.8583, 0.8995, 0.9262], ["Al", 0.3462, 0.9406, 0.5052], ["O", 0.5578, 0.3178, 0.5357], ["N", 0.0491, 0.1185, 0.8478], ["Hf", 0.9213, 0.7912, 0.6876], ["O", 0.1826, 0.0822, 0.693], ["O", 0.149, 0.3095, 0.6713], ["Al", 0.1186, 0.4068, 0.9247], ["Hf", 0.8497, 0.1275, 0.6179], ["O", 0.2698, 0.034, 0.8817], ["O", 0.0217, 0.0238, 0.4967], ["Hf", 0.4707, 0.6594, 0.8239], ["Al", 0.7897, 0.6321, 0.6345], ["O", 0.5636, 0.255, 0.8802], ["Hf", 0.9384, 0.5, 0.7175], ["O", 0.2529, 0.9592, 0.6271]]}, "structure_after_r2scan": {"lattice_angstrom": [[11.229, 0.0, 0.0], [0.0, 11.229, 0.0], [0.0, 0.0, 31.896]], "sites_fractional": [["Ge", 0.9799, 0.9707, 0.4452], ["Ge", 0.2628, 0.2711, 0.4411], ["Ge", 0.9952, 0.4666, 0.4379], ["Ge", 0.2542, 0.7631, 0.4327], ["Ge", 0.5366, 0.038, 0.4395], ["Ge", 0.7341, 0.2565, 0.4282], ["Ge", 0.5012, 0.4896, 0.4483], ["Ge", 0.7862, 0.7395, 0.45], ["Ge", 0.3731, 0.1255, 0.3967], ["Ge", 0.3814, 0.6159, 0.3974], ["Ge", 0.8787, 0.1195, 0.3978], ["Ge", 0.8804, 0.6173, 0.3949], ["Si", 0.1361, 0.3732, 0.3917], ["Si", 0.1195, 0.8808, 0.3936], ["Si", 0.6114, 0.3896, 0.3906], ["Si", 0.6374, 0.8672, 0.4022], ["Si", 0.2481, 0.0014, 0.3529], ["Si", 0.2526, 0.5048, 0.352], ["Si", 0.7499, 0.9945, 0.3552], ["Si", 0.7485, 0.5014, 0.3515], ["Ge", 0.0019, 0.2475, 0.3528], ["Ge", 1.0, 0.7504, 0.3521], ["Ge", 0.4978, 0.2505, 0.3517], ["Ge", 0.5045, 0.7533, 0.3553], ["Ge", 0.1264, 0.1236, 0.308], ["Ge", 0.3736, 0.3764, 0.308], ["Ge", 0.1264, 0.6236, 0.308], ["Ge", 0.3736, 0.8764, 0.308], ["Ge", 0.6264, 0.1236, 0.308], ["Ge", 0.8736, 0.3764, 0.308], ["Ge", 0.6264, 0.6236, 0.308], ["Ge", 0.8736, 0.8764, 0.308], ["Ge", 0.0014, 0.9986, 0.2631], ["Ge", 0.2486, 0.2514, 0.2631], ["Ge", 0.0014, 0.4986, 0.2631], ["Ge", 0.2486, 0.7514, 0.2631], ["Ge", 0.5014, 0.9986, 0.2631], ["Ge", 0.7486, 0.2514, 0.2631], ["Ge", 0.5014, 0.4986, 0.2631], ["Ge", 0.7486, 0.7514, 0.2631], ["Ge", 0.3736, 0.1236, 0.2191], ["Ge", 0.3736, 0.6236, 0.2191], ["Ge", 0.8736, 0.1236, 0.2191], ["Ge", 0.8736, 0.6236, 0.2191], ["Si", 0.1264, 0.3764, 0.219], ["Si", 0.1264, 0.8764, 0.219], ["Si", 0.6264, 0.3764, 0.219], ["Si", 0.6264, 0.8764, 0.219], ["Si", 0.2486, 0.9986, 0.176], ["Si", 0.2486, 0.4986, 0.176], ["Si", 0.7486, 0.9986, 0.176], ["Si", 0.7486, 0.4986, 0.176], ["Ge", 0.0014, 0.2514, 0.176], ["Ge", 0.0014, 0.7514, 0.176], ["Ge", 0.5014, 0.2514, 0.176], ["Ge", 0.5014, 0.7514, 0.176], ["Ge", 0.1264, 0.1236, 0.132], ["Ge", 0.3736, 0.3764, 0.132], ["Ge", 0.1264, 0.6236, 0.132], ["Ge", 0.3736, 0.8764, 0.132], ["Ge", 0.6264, 0.1236, 0.132], ["Ge", 0.8736, 0.3764, 0.132], ["Ge", 0.6264, 0.6236, 0.132], ["Ge", 0.8736, 0.8764, 0.132], ["Ge", 0.0028, 0.9996, 0.0855], ["Ge", 0.2514, 0.2511, 0.0892], ["Ge", 0.0038, 0.4953, 0.0861], ["Ge", 0.2494, 0.7503, 0.0846], ["Ge", 0.5082, 0.9895, 0.0873], ["Ge", 0.7566, 0.2449, 0.0867], ["Ge", 0.4924, 0.506, 0.0883], ["Ge", 0.7486, 0.7481, 0.087], ["Ge", 0.3716, 0.1102, 0.0476], ["Ge", 0.3723, 0.6225, 0.0379], ["Ge", 0.8733, 0.1161, 0.0374], ["Ge", 0.8667, 0.6131, 0.0438], ["Si", 0.1379, 0.3733, 0.0432], ["Si", 0.1299, 0.8792, 0.0406], ["Si", 0.6316, 0.3835, 0.051], ["Si", 0.6249, 0.8662, 0.0406], ["Si", 0.2486, 0.0143, 0.9975], ["Si", 0.2794, 0.4662, 0.9972], ["Si", 0.7607, 0.9689, 0.9971], ["Si", 0.7244, 0.5041, 0.0015], ["Ge", 0.0417, 0.2206, 0.001], ["Ge", 0.9758, 0.7632, 0.0057], ["Ge", 0.4789, 0.2747, 0.0202], ["Ge", 0.5274, 0.7182, 0.993], ["N", 0.9784, 0.0767, 0.6545], ["Hf", 0.7289, 0.329, 0.6679], ["O", 0.3046, 0.8046, 0.5422], ["O", 0.8319, 0.3785, 0.4505], ["Al", 0.0534, 0.1803, 0.6917], ["Al", 0.9035, 0.0973, 0.873], ["Hf", 0.1043, 0.9294, 0.8865], ["O", 0.8041, 0.8966, 0.7097], ["Al", 0.506, 0.3568, 0.8527], ["Hf", 0.1422, 0.1711, 0.5384], ["O", 0.6452, 0.8176, 0.5481], ["N", 0.8587, 0.8606, 0.9816], ["O", 0.7391, 0.8166, 0.8994], ["O", 0.5369, 0.0675, 0.779], ["O", 0.8201, 0.2998, 0.6113], ["O", 0.255, 0.5193, 0.5219], ["N", 0.233, 0.1501, 0.7914], ["O", 0.6055, 0.5271, 0.7335], ["O", 0.8166, 0.2025, 0.9005], ["Hf", 0.7593, 0.5077, 0.8115], ["O", 0.6968, 0.0329, 0.9565], ["O", 0.4817, 0.0159, 0.4961], ["Al", 0.1963, 0.3118, 0.6093], ["Al", 0.2089, 0.7005, 0.8403], ["N", 0.0729, 0.3618, 0.572], ["Hf", 0.675, 0.8573, 0.8384], ["Al", 0.7431, 0.7011, 0.542], ["O", 0.95, 0.9998, 0.9132], ["O", 0.5784, 0.4143, 0.8055], ["Al", 0.1564, 0.9259, 0.7232], ["O", 0.4069, 0.5508, 0.6782], ["O", 0.8111, 0.9537, 0.5931], ["Hf", 0.838, 0.3751, 0.9154], ["O", 0.0201, 0.1842, 0.7489], ["O", 0.0176, 0.2984, 0.9529], ["O", 0.2158, 0.3411, 0.8862], ["O", 0.0689, 0.8846, 0.5857], ["O", 0.8038, 0.3912, 0.5383], ["N", 0.7519, 0.6278, 0.4905], ["Hf", 0.6513, 0.0983, 0.8984], ["N", 0.597, 0.4078, 0.6372], ["Al", 0.2874, 0.4898, 0.8809], ["O", 0.737, 0.7283, 0.6636], ["Hf", 0.4689, 0.9201, 0.7519], ["O", 0.8259, 0.4975, 0.6697], ["O", 0.3826, 0.3635, 0.9899], ["O", 0.1046, 0.6414, 0.5589], ["N", 0.4766, 0.5037, 0.572], ["O", 0.1729, 0.71, 0.4754], ["O", 0.8122, 0.5765, 0.9173], ["O", 0.8124, 0.8634, 0.7953], ["Al", 0.8312, 0.4821, 0.4947], ["O", 0.4511, 0.4905, 0.8785], ["O", 0.5387, 0.778, 0.7141], ["Al", 0.4934, 0.6255, 0.7175], ["O", 0.2253, 0.4082, 0.7626], ["O", 0.7603, 0.4133, 0.8608], ["O", 0.2907, 0.2859, 0.5579], ["Al", 0.2249, 0.9084, 0.5749], ["O", 0.2551, 0.0192, 0.5365], ["O", 0.765, 0.0252, 0.8557], ["N", 0.1527, 0.6053, 0.8824], ["O", 0.9368, 0.6812, 0.6283], ["O", 0.6491, 0.2742, 0.7266], ["O", 0.4128, 0.332, 0.7357], ["Hf", 0.3917, 0.3986, 0.5299], ["Al", 0.6554, 0.9196, 0.5872], ["O", 0.53, 0.8191, 0.8], ["O", 0.3003, 0.9024, 0.7432], ["Al", 0.0833, 0.0874, 0.7881], ["O", 0.3469, 0.8744, 0.4551], ["N", 0.0266, 0.9422, 0.7628], ["O", 0.9915, 0.438, 0.8952], ["Al", 0.5562, 0.3877, 0.7502], ["Al", 0.2842, 0.0872, 0.647], ["N", 0.6353, 0.662, 0.8469], ["N", 0.8607, 0.409, 0.7686], ["N", 0.8965, 0.6327, 0.8249], ["Hf", 0.3912, 0.8817, 0.9092], ["Hf", 0.2635, 0.4189, 0.6957], ["Al", 0.8626, 0.9674, 0.7554], ["Al", 0.9175, 0.315, 0.5675], ["Hf", 0.6516, 0.6623, 0.9124], ["O", 0.3475, 0.9735, 0.9639], ["N", 0.9966, 0.4952, 0.4921], ["O", 0.9806, 0.7868, 0.9015], ["O", 0.4277, 0.1246, 0.6548], ["O", 0.3931, 0.6219, 0.7615], ["Al", 0.0928, 0.9602, 0.6435], ["N", 0.869, 0.8706, 0.4689], ["N", 0.0806, 0.8413, 0.6814], ["Al", 0.6378, 0.1198, 0.7419], ["Al", 0.8773, 0.2529, 0.7503], ["O", 0.7004, 0.1486, 0.6543], ["O", 0.1909, 0.153, 0.6077], ["O", 0.5901, 0.0029, 0.7066], ["Al", 0.2505, 0.5563, 0.7755], ["Hf", 0.6399, 0.4289, 0.5762], ["O", 0.8856, 0.771, 0.5484], ["O", 0.2164, 0.8156, 0.9233], ["Al", 0.6577, 0.8509, 0.686], ["O", 0.5833, 0.0627, 0.5833], ["O", 0.1085, 0.8274, 0.8365], ["Hf", 0.8882, 0.9529, 0.5308], ["N", 0.6257, 0.1652, 0.4573], ["Al", 0.447, 0.4782, 0.6291], ["O", 0.5442, 0.959, 0.8789], ["Al", 0.318, 0.2822, 0.7779], ["Hf", 0.6002, 0.1317, 0.5245], ["Hf", 0.9613, 0.6165, 0.8829], ["O", 0.9343, 0.6649, 0.7344], ["O", 0.3553, 0.7628, 0.8552], ["O", 0.3069, 0.4045, 0.632], ["N", 0.17, 0.2308, 0.4823], ["O", 0.3015, 0.5541, 0.8277], ["Hf", 0.9864, 0.7566, 0.7903], ["O", 0.3867, 0.3647, 0.4624], ["Hf", 0.2329, 0.1758, 0.8531], ["Al", 0.5648, 0.063, 0.647], ["N", 0.2267, 0.5048, 0.9493], ["Al", 0.1709, 0.6645, 0.9357], ["O", 0.378, 0.2911, 0.8295], ["O", 0.7586, 0.0659, 0.5215], ["O", 0.7751, 0.3955, 0.9731], ["O", 0.0486, 0.6698, 0.969], ["Al", 0.2266, 0.6751, 0.5244], ["N", 0.4986, 0.7601, 0.9381], ["O", 0.9086, 0.2969, 0.6965], ["O", 0.9521, 0.1543, 0.5619], ["O", 0.7937, 0.1128, 0.7571], ["Al", 0.1014, 0.486, 0.5362], ["O", 0.1477, 0.6683, 0.7862], ["O", 0.7357, 0.5906, 0.5833], ["N", 0.6334, 0.6001, 0.9772], ["O", 0.1504, 0.1118, 0.9808], ["Al", 0.0019, 0.7378, 0.5824], ["O", 0.6009, 0.9077, 0.638], ["O", 0.1192, 0.5157, 0.7039], ["Al", 0.8684, 0.8692, 0.925], ["Al", 0.3509, 0.9279, 0.5055], ["O", 0.5602, 0.3013, 0.5367], ["N", 0.05, 0.0992, 0.8468], ["Hf", 0.9218, 0.7742, 0.6852], ["O", 0.1809, 0.0629, 0.6908], ["O", 0.1557, 0.2918, 0.6718], ["Al", 0.1161, 0.394, 0.925], ["Hf", 0.8498, 0.1124, 0.6174], ["O", 0.2671, 0.0187, 0.8819], ["O", 0.0289, 0.0191, 0.4973], ["Hf", 0.4656, 0.6513, 0.8235], ["Al", 0.7915, 0.6134, 0.6339], ["O", 0.5656, 0.2438, 0.8855], ["Hf", 0.9461, 0.4829, 0.7171], ["O", 0.2541, 0.9425, 0.6263]]}, "definitions": "The barrier for holes is the channel's valence edge less the insulator's, and that for electrons is the insulator's conduction edge less the channel's. By our own rule, the glass's valence edge passes over one filled level for every 20 anions, which in oxides usually puts it 0.2 to 0.7 eV under the highest, and with nitrogen can put it further. Its conduction edge passes over up to as many empty levels that are spread over fewer than ten atoms.", "run_times": ["r²SCAN and HSE06 on the channel's crystal in our DFT code (8 atoms): 227 s on 16 vCPUs (AMD EPYC).", "melt, quench and vibrations of the glass with PET-MAD, 6 runs (115 atoms): 997 to 3,422 s each on 4 vCPUs (AMD EPYC, Intel Xeon).", "r²SCAN relaxation of the glass in our DFT code, 6 runs (115 atoms): 173 to 514 s each on 16 vCPUs (AMD EPYC, Intel Xeon).", "levels of the glass in our DFT code, once with HSE06 and twice with dielectric-dependent PBE0, 6 runs (115 atoms): 279 to 672 s each on 16 vCPUs (AMD EPYC, Intel Xeon).", "melt and quench of the insulator on the channel with PET-MAD, 10 runs (242 atoms): 697 to 1,154 s each on 16 vCPUs (AMD EPYC, Intel Xeon).", "r²SCAN relaxation of the stack in our DFT code, 10 runs (242 atoms): 230 to 758 s each on 16 vCPUs (AMD EPYC, Intel Xeon)."]}